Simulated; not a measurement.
{"formula": "TiCrSi", "space_group": "P-62m", "property": "magnetic ground state among collinear orders", "method": {"name": "r²SCAN", "program": "dft", "known_error": "On metals of V to Ni other than oxides and halides in our tests, it told rightly whether a magnet has a net moment or is an antiferromagnet in 82 of 96, made strong magnets' net moments 14% too large on average, and gave moments to 13 of 22 that have no magnetic order. Its competing phases and elements may have used one too. Put on one zero, their energies agreed within 0.13 meV per atom in nine of ten, but about one magnetic run in fifty ended in another state."}, "notes": ["The moments are spins alone, and a site's is that within a sphere whose radius is about 0.4 of its atom's shortest bond.", "A label such as Si1 counts that element's sites, in the structure's order.", "Moments that are too large can reverse the polarisation's sign, as they do in iron.", "r²SCAN puts the magnetic metals Cr, Fe and Co too low in energy beside many of their compounds, so one that has been made can seem unstable, most of all where that element is among its competing phases.", "In our tests r²SCAN made most magnetic metals' net moments too large, a few by over half. A weak moment can be several times too large, and even a large one may not be real."], "caution": "Some of these results are doubtful; see the notes after them.", "structure": {"cell": {"a": 6.585, "c": 3.319}, "sites": [["Ti", "3f", 0.4066, 0, 0], ["Cr", "3g", 0.7456, 0, 0.5], ["Si", "1a", 0, 0, 0], ["Si", "2d", "1/3", "2/3", 0.5]], "relaxed_in": "r²SCAN", "starting_structure": "a calculated one from the Open Quantum Materials Database"}, "values": {"magnetic_order": "ferromagnetic", "kind_of_order_is_decided_in_this_method": true, "net_moment_μB_per_formula_unit": 1.28, "magnetisation_T": 0.36, "site_moments_μB": {"Ti": -0.45, "Cr": 1.73, "Si1": -0.08}, "spin_polarisation_at_fermi_level_percent": -60, "list_of_orders": [{"order": "parallel spins", "energy_meV_per_magnetic_atom": 0}, {"order": "spins opposed in none of the Cr–Cr pairs at 2.90 Å, all at 3.32 Å and 2/3 at 4.32 Å", "energy_meV_per_magnetic_atom": 67}, {"order": "spins opposed in none of the Cr–Cr pairs at 2.90 Å, none at 3.32 Å and 2/3 at 4.32 Å", "energy_meV_per_magnetic_atom": 120}, {"order": "spins opposed in none of the Cr–Cr pairs at 2.90 Å, all at 3.32 Å and none at 4.32 Å", "energy_meV_per_magnetic_atom": 131}]}, "ground_state": {"method": "r²SCAN", "program": "dft", "energy_above_hull_meV_per_atom": 1}, "notes_on_the_results": {"notes": ["By their coarse meshes of k-points, the list's energies can be several meV off.", "The polarisation is averaged over about 0.1 eV, and is negative since it favours the minority spin.", "The opposed moments on Ti are too small to count in the order's name, and over 0.5 μB they would make it ferrimagnetic.", "No state is clearly lower than this one, of those found from 17 collinear starts. The list's distances and energies, per Cr, are from rougher runs with fewer k-points, on the structure relaxed from parallel spins. With the two compared states relaxed and with the full k-points, the best other state lies 65 meV per Cr higher. The list leaves out further states, from +152 up."]}}